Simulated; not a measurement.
{"formula": "Nb2ZnIn", "space_group": "I4/mmm", "property": "plasma frequency and Fermi velocity", "method": {"name": "r²SCAN", "program": "The DFT code and BoltzTraP2 26.3.1", "known_error": "In our tests on 28 metals, its plasma frequencies missed the measured ones by 13% in the median and were mostly too high, most of all in the magnets Fe and FeSn, at 1.7 and 2.6 times the measured."}, "notes": ["BoltzTraP2 interpolated the bands from 278 irreducible k-points. The sums over the Fermi surface are at 300 K, without spin–orbit coupling. The plasma frequency is Drude's, unscreened. All electrons are taken to have one mean free path λ, which isn't calculated. Correlations that make electrons heavier are left out."], "structure": {"cell": {"a": 3.999, "c": 8.843}, "sites": [["Nb", "4d", 0, 0.5, 0.25], ["Zn", "2a", 0, 0, 0], ["In", "2b", 0, 0, 0.5]], "relaxed_in": "r²SCAN", "starting_structure": "a calculated one from the Alexandria database"}, "values": {"plasma_frequency_eV": 5.06, "rms_fermi_velocity_1e5_m_per_s": 7.02, "resistivity_times_mean_free_path_1e-16_ohm_m2": 14.6, "lowest_plasma_frequency_eV": 3.73, "highest_plasma_frequency_eV": 5.61, "resistivity_times_mean_free_path_along_best_axis_1e-16_ohm_m2": 12.4, "resistivity_times_mean_free_path_along_worst_axis_1e-16_ohm_m2": 23.0}, "ground_state": {"method": "r²SCAN", "program": "dft", "energy_above_hull_meV_per_atom": 48, "magnetic_order": "none"}, "notes_on_the_results": {"notes": ["The plasma frequency is 5.61 eV in the ab plane and 3.73 along c, with a root mean square of 5.06. On their own k-mesh, these sums have 0.35 states per eV and atom at the Fermi level.", "The resistivity times λ is 12.4 × 10⁻¹⁶ Ω m² in the ab plane and 23.0 along c, with a harmonic mean of 14.6."]}, "run_times": {"this_property": ["r²SCAN single point with band energies, 3 runs (4 atoms, 600 k-points): from 8 s (bands at 105 k-points) to 12 s (bands at 278 k-points) on 4 vCPUs (AMD EPYC), summing to 31 s.", "BoltzTraP2, band interpolation and Boltzmann transport, 2 runs (4 atoms, 5 bands): 8 s (105 irreducible k-points) and 10 s (278 irreducible k-points) on 4 vCPUs (AMD EPYC).", "Together these used 3.3 vCPU-minutes."]}}